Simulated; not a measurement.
{"formula": "SrTa2O6", "space_group": "Pnma", "property": "relaxed structure and ground state", "method": {"name": "BLYP", "program": "dft", "in_general": "The crystal is relaxed with density functional theory in a plane-wave PAW code, using BLYP, a GGA functional, with spin. DFT starts from a learned potential's guess (PET-MAD or PET-OMat) where that lies near the starting structure, and from the starting structure too where the guess goes far. A few collinear magnetic orders are tried wherever a moment survives, and the relaxation keeps the starting symmetry unless such an order lowers it. All this is at 0 K, for perfectly ordered crystals, without zero-point energy, spin–orbit coupling, a Hubbard U or long-range dispersion forces."}, "values": {"volume_Å3_per_atom": 13.93, "density_g_per_cm3": 7.23, "formation_energy_eV_per_atom": -3.191, "band_gap_eV": 3.26, "least_direct_gap_eV": 3.26, "magnetic_order": "none"}, "structure": {"cell": {"a": 11.291, "b": 7.756, "c": 5.725}, "sites": [["Sr", "4c", 0.0392, 0.25, 0.0361], ["Ta", "8d", 0.1426, 0.5046, 0.5309], ["O", "4c", 0.1451, 0.25, 0.4712], ["O", "4c", 0.37, 0.25, 0.1328], ["O", "8d", 0.0238, 0.5321, 0.2816], ["O", "8d", 0.2159, 0.0468, 0.8532]], "relaxed_in": "BLYP", "starting_structure": "a measured one from the Crystallography Open Database", "before_relaxation": {"space_group": "Pnma", "cell": {"a": 11.013, "b": 7.632, "c": 5.621}, "sites": [["Sr", "4c", 0.0387, 0.25, 0.0377], ["Ta", "8d", 0.1426, 0.5042, 0.5362], ["O", "4c", 0.143, 0.25, 0.469], ["O", "4c", 0.371, 0.25, 0.141], ["O", "8d", 0.025, 0.533, 0.28], ["O", "8d", 0.215, 0.049, 0.859]]}}, "measured": ["Measured at an unlisted temperature: a = 11.013 Å, b = 7.632 Å and c = 5.621 Å (Zhurnal Neorganicheskoi Khimii 38, 1071, 1993; COD 1534928). The relaxed volume is 6.1% larger. In the measured cell, the relaxed fractional coordinates put every atom within 0.05 Å of its measured place."], "notes_on_the_results": {"notes": ["Relaxed SrTa₂O₆: space group Pnma, 36 atoms in the primitive cell, 13.93 Å³ per atom, 7.23 g/cm³", "Neighbours: Sr has 8 O at 2.58 to 2.76 Å [1 more O at 3.45 Å]. Ta has 6 O at 1.92 to 2.18 Å [TaO₆ octahedron, uneven bonds, angles 78 to 100°]. O1 has 2 Ta at 2.00 Å (160° apart) and 1 Sr at 2.76 Å. O2 has 2 Ta at 2.00 Å (145° apart) and 1 Sr at 2.69 Å. O3 has 2 Ta at 1.97 and 2.18 Å (102° apart) and 2 Sr at 2.58 and 2.61 Å. O4 has 2 Ta at 1.92 and 2.06 Å (141° apart) and 1 Sr at 2.75 Å. The shortest Ta–Ta distance is 3.24 Å, Sr–Ta 3.65 Å and Sr–Sr 4.00 Å.", "Formation energy: −3.191 eV per atom, from fcc Sr (space group Fm-3m), bcc Ta (space group Im-3m) and O₂ molecules.", "Magnetism: no moments survive from a start with parallel spins.", "Band gap (BLYP): 3.26 eV, direct, at Γ."]}, "run_times": {"this_calculation": ["The learned potential PET-MAD, first guess at the structure, which DFT may not use (36 atoms): 10 s on 4 vCPUs (AMD EPYC).", "BLYP single point, 2 runs (36 atoms): 40 s (80 k-points) and 46 s (24 k-points, spin-polarised) on 4 vCPUs (AMD EPYC).", "BLYP relaxation (36 atoms, 24 k-points, 9 steps): 15 s on 16 vCPUs (AMD EPYC).", "BLYP single point with band energies (36 atoms, 16 k-points, bands at 58 k-points): 27 s on 16 vCPUs (Intel Xeon).", "BLYP single point with band energies (36 atoms, 16 k-points, bands at 4 k-points): 19 s on 4 vCPUs (AMD EPYC).", "Together these used 19 vCPU-minutes."]}}